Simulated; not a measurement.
{"formula": "KCuMoCl6", "space_group": "C2/c", "property": "effective masses", "method": {"name": "r²SCAN+U+rVV10 without spin–orbit coupling or phonons, as the bare bands' conductivity masses, averaged over each edge's carriers at 300 K", "program": "The DFT code and BoltzTraP2 26.3.1"}, "notes": ["A carrier's mass is the harmonic mean over directions.", "The distance to the next band is the least at one k-point, among the states within 0.1 eV of the edge.", "The moments are held in their order, which a real crystal may have lost at 300 K. Another order, even of nearly the same energy, can halve or double a heavy mass.", "Values are capped at 50 mₑ. A heavier mass is only rough, and the interpolation's noise can make it far too light.", "These masses can depend strongly on the U, and with the same U two codes differed by a quarter in one of our tests. Real carriers in such a crystal may hop as small polarons, which are left out.", "The remaining notes are on the crystal's structure and ground state.", "r²SCAN binds monovalent Cu in halides too weakly against divalent Cu and the metal, by 0.3 to 0.5 eV for each Cu atom in our tests against measurement. So it makes the real CuCl, CuBr and CuI unstable, and halides with less Cu too stable.", "r²SCAN+U+rVV10 can choose the wrong magnetic order, or give one to a crystal that really has none."], "caution": "Some of these results are doubtful; see the notes after them.", "values": {"electron_mass_mₑ": 32, "electron_masses_by_direction_mₑ": {"along b": 15, "along [101]": 38, "at 24° from a": "over 50"}, "electron_density_of_states_mass_mₑ": 15, "effective_density_of_conduction_states_at_300_K_per_cm3": 1.4e+21, "distance_to_the_next_conduction_band_of_its_spin_eV": 0.0, "hole_mass_mₑ": 19, "hole_masses_by_direction_mₑ": {"at 3° from a": 9.7, "at 3° from the normal to the ab plane": 26, "along b": "over 50"}, "hole_density_of_states_mass_mₑ": 8.5, "effective_density_of_valence_states_at_300_K_per_cm3": 6.2e+20, "distance_to_the_next_valence_band_of_its_spin_eV": 0.0}, "structure": {"cell": {"a": 6.496, "b": 10.641, "c": 13.749, "beta": 92.54}, "sites": [["K", "4a", 0, 0, 0], ["Cu", "4e", 0, 0.319, 0.25], ["Mo", "4e", 0, 0.6554, 0.25], ["Cl", "8f", 0.1322, 0.4765, 0.3516], ["Cl", "8f", 0.1687, 0.1964, 0.8618], ["Cl", "8f", 0.1797, 0.1669, 0.3407]], "relaxed_in": "r²SCAN+U+rVV10 (U = 2.7 eV on Mo)", "starting_structure": "a calculated one from the Alexandria database"}, "ground_state": {"method": "r²SCAN+U+rVV10", "program": "dft", "energy_above_hull_meV_per_atom": 31, "magnetic_order": "antiferromagnetic"}, "notes_on_the_results": {"notes": ["Electrons: 15.0 mₑ along b, 38.5 along [101] and 790 at 24° from a, with a harmonic mean of 31.9. Their density-of-states mass, with all bands and valleys, is 14.6 mₑ. At the edge's own wavevector, the next band of its spin lies 0.03 eV higher. Among the states within 0.1 eV of the edge, that vertical distance falls to zero.", "Holes: 9.70 mₑ at 3° from a, 25.8 at 3° from the normal to the ab plane and 52 along b, with a harmonic mean of 18.6. Their density-of-states mass, with all bands and valleys, is 8.51 mₑ. At the edge's own wavevector, the next band of its spin lies 0.04 eV lower. Among the states within 0.1 eV of the edge, that vertical distance falls to zero.", "The gap of these bands, 0.80 eV, is well under HSE06's, 1.62, but HSE06 can overstate the gaps of such compounds, so either may be the nearer.", "The magnetic cell is twice as large as the crystal's primitive cell. That folds the bands, so the next band can be the same one, brought from another wavevector.", "The remaining notes are on the crystal's structure and ground state.", "The crystal's relaxation began in space group P-31c with 18 atoms in the primitive cell, and didn't keep that symmetry.", "The gap in r²SCAN+U+rVV10 may be too narrow, but a U on Mo or W can also open a gap in a crystal that is really a metal."], "on_the_method": {"known_error": "We have no test on magnets or on bands as narrow as its electrons' and holes', whose masses depend strongly on the functional and the U, and whose real carriers often hop as small polarons."}}, "run_times": {"this_property": ["r²SCAN+U+rVV10 single point with band energies, 6 runs (36 atoms, 54 k-points, spin-polarised): from 1.7 min (bands at 22 k-points) to 8.2 min (bands at 160 k-points) on 16 vCPUs (Intel Xeon), summing to 30 min.", "BoltzTraP2, band interpolation and Boltzmann transport (36 atoms, 16 bands, 89 irreducible k-points): 3 s on 4 vCPUs (AMD EPYC).", "Together these used 8.1 vCPU-hours."]}}